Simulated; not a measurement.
{"title": "On NiCl₂(10-14) with one added NiCl₂ unit, one Ni atom takes 1 PMe₃", "sort": "ligand addition", "process": "A model of a step in thermal atomic layer etching. Materials and reagents are varied systematically, so this pair needn't be a known or workable etch.", "surface": "NiCl₂(10-14) with one added NiCl₂ unit. The reacting atom is the added Ni. As prepared it has 4 Cl as neighbours, of which 1 Cl is terminal. But the starting surface here is a rebuilt form that a search found, 0.07 eV below the prepared one in r²SCAN+rVV10, in which the Ni atom has moved 2.9 Å and has 4 Cl as neighbours.", "notation": "Each energy is that of its equation's right side less the left, so it's negative where energy is released. What isn't in square brackets is a gas. PMe₃ is trimethylphosphine.", "series": [{"series": "On chlorides, heavier halides and chlorinated surfaces, a metal atom takes 1 PMe₃", "what_changes": "the surface", "here": "NiCl₂(10-14) with one added NiCl₂ unit"}, {"series": "On NiCl₂(10-14) with one added NiCl₂ unit, one Ni atom takes 1 of a neutral base", "what_changes": "the ligand", "here": "PMe₃"}, {"series": "On NiCl₂(10-14) with one added NiCl₂ unit, one Ni atom takes one PMe₃ after another", "what_changes": "their number", "here": 1}], "method": {"slab": "The slab was cut from the crystal, at r²SCAN+rVV10's lattice, as a stoichiometric and nonpolar one whose ending the learned potential PET-MAD chose. Both its sides were relaxed in r²SCAN+rVV10 before its lowest atoms were held. One formula unit was then put on top, in the lowest place that the potential found, as a model of a rough surface. Its ions start in high spin, all parallel. The searches for lower electronic states keep that order, and no Hubbard U is used. For this record DFT relaxed all but the 18 held atoms of the slab's 75 (Ni₂₅Cl₅₀), in a periodic cell of 12.48 by 12.48 Å at 112° (1.44 nm²) that is 30 Å high.", "dft": "Plane-wave PAW DFT in our DFT code, with a cutoff of 570 eV (around which the plane waves fade out), the Γ point alone, Gaussian smearing of 0.02 eV and a dipole correction. Each gas is one molecule in a box, at the same cutoff. Structures were converged on r²SCAN+rVV10's own forces, to 0.03 eV/Å unless a doubt says otherwise, by our optimiser, in which a learned potential only chooses the next point. Each energy is then a single point with a search for lower electronic states, magnetic ones included. The values in HSE06-D3(BJ), rev-vdW-DF2, RPBE and ωB97M-V are such single points on r²SCAN+rVV10's structures, and not those methods' own minima or saddles. RPBE has no dispersion term, so can put a state that dispersion binds, as it does a large adsorbed molecule, far too high.", "search": "Each changed surface was searched with the potential PET-MAD-S 1.6, learned from r²SCAN without spin, with D3(BJ) added, in 384 to 480 relaxations from random starts, short hot dynamics, ligands placed anew and hops of anions. That potential was shown Mg in place of Ni, and Zn for the reacting atom, and in a second search Ni itself there, for low spin. The lowest forms were then annealed and ranked again by a second learned potential, for further starts. Only forms in which every ligand is whole and bonded to the reacting atom, and no other metal atom has moved by over 1.6 Å, were counted. Those counts include a deeper search, from new starts and with more moves of anions, for the surface without its Ni atom and 2 Cl. The vacancy was also searched without the limit on moves, which gained 0.1 eV at most. More starts were then made from these states' forms and their relatives' (with other ligands, or more or fewer, on this slab or a like one), and most were first relaxed and ranked with a second learned potential. Such a start led DFT to the given form of [the starting surface]. This record's counts and times leave out that ranking, and the starts that weren't kept. Molecules' shapes and spins were searched with the learned potential OrbMol-v2. DFT relaxed the lowest one or few of each, and its own lowest is given. A lower form may exist.", "crystal": "The bulk crystal is NiCl₂ in the space group R-3m, relaxed in r²SCAN+rVV10, with a 7×7×7 mesh of k-points. It starts as a ferromagnet, and its largest moment in μB ends at 1.7 in HSE06-D3(BJ), 1.5 in RPBE, 1.4 in rev-vdW-DF2, 1.6 in r²SCAN+rVV10 and 1.7 in ωB97M-V."}, "known_errors": ["This sort of step hasn't been checked against measurements on surfaces.", "A search with twice the effort and another seed led DFT to a form of one of the changed surfaces over 0.1 eV lower in 11 of 46 repeated cases (by up to 1.33 eV). Those repeats were made without any deeper search. On halides, slabs with 1.5 to 2.1 times the atoms changed 12 cases' energies by 0.076 eV on average (2.1% of their mean size), and by at most 0.22. VASP, on the same structures and where it found the same total moments, changed 26 cases' energies by 0.035 eV on average (1.3% of their mean size), and by at most 0.18. A finer k-mesh changed 24 cases' energies by 0.007 eV on average (0.2% of their mean size), and by at most 0.08.", "With two or more ligands on the atom, one search alone can miss a far lower form. ", "Molecules and crystals passed our check of the changes between like cases, against measured or tabulated enthalpies, which include the vibrations that these energies lack. r²SCAN+rVV10's mean errors, with their shares of the enthalpies' mean size, were 0.17 eV (5%) for 19 sublimations of halides, 0.10 eV (9%) for 13 gaseous dimers and adducts, 0.31 eV (33%) for 9 gas reactions that each exchange two to four F for Cl (half of it from InF₃ alone) and 0.33 eV (35%) for 4 reactions that form gaseous acetylacetonates. In the first two groups its values mostly lie above the enthalpies. On r²SCAN+rVV10's structures the four shares were 4, 8, 50 and 52% in HSE06-D3(BJ); 11, 10, 39 and 46% in rev-vdW-DF2; 43, 42, 41 and 53% in RPBE; 4, 5, 35 and 24% in ωB97M-V.", "Energies are electronic ones, extrapolated to no smearing, with no zero-point, thermal or entropy terms and no spin–orbit coupling. They hold for this slab and coverage, and the slab's size wasn't varied for this case.", "These are differences between minima. No barrier was calculated, nor any decomposition of the ligands, and each gas is the one written molecule, though some would condense or form larger ones."], "doubts": ["Some of these results are doubtful; see the notes after them."], "values": [{"quantity": "energy to take up the last ligand", "definition": "[the starting surface] + PMe₃ → [the surface with 1 PMe₃ on its Ni atom]", "eV": {"r²SCAN+rVV10": -2.26, "HSE06-D3(BJ)": -2.22, "rev-vdW-DF2": -2.2, "RPBE": -1.37, "ωB97M-V": -2.11}, "agreement": "The 4 methods with dispersion agree on the sign, and span 0.15 eV, or 7% of r²SCAN+rVV10's value. RPBE, without dispersion, has the same sign as r²SCAN+rVV10."}, {"quantity": "energy for the atom to leave with its ligands", "definition": "[the surface with 1 PMe₃ on its Ni atom] → [the surface without its Ni atom and 2 Cl] + NiCl₂(PMe₃)", "eV": {"r²SCAN+rVV10": 2.08, "HSE06-D3(BJ)": 2.25, "rev-vdW-DF2": 1.29, "ωB97M-V": 2.29}}, {"quantity": "energy for the atom to leave as its plain halide", "definition": "[the starting surface] → [the surface without its Ni atom and 2 Cl] + NiCl₂", "eV": {"r²SCAN+rVV10": 1.54, "HSE06-D3(BJ)": 1.44, "rev-vdW-DF2": 1.03, "ωB97M-V": 1.49}}, {"quantity": "energy of the whole removal from this site", "definition": "[the starting surface] + PMe₃ → [the surface without its Ni atom and 2 Cl] + NiCl₂(PMe₃)", "eV": {"r²SCAN+rVV10": -0.18, "HSE06-D3(BJ)": 0.03, "rev-vdW-DF2": -0.91, "RPBE": -1.24, "ωB97M-V": 0.17}, "agreement": "The 4 methods with dispersion disagree on the sign, and span 1.08 eV, at least twice the size of r²SCAN+rVV10's value. RPBE, without dispersion, has the same sign as r²SCAN+rVV10."}, {"quantity": "energy of the whole removal from the bulk crystal", "definition": "[one Ni atom's share of the bulk crystal] + PMe₃ → NiCl₂(PMe₃)", "eV": {"r²SCAN+rVV10": 0.89, "HSE06-D3(BJ)": 1.15, "rev-vdW-DF2": 0.09, "RPBE": -0.49, "ωB97M-V": 1.3}, "agreement": "The 4 methods with dispersion agree on the sign, and span 1.21 eV, or 136% of r²SCAN+rVV10's value. RPBE, without dispersion, has the opposite sign to r²SCAN+rVV10."}], "notes": ["For the surface with 1 PMe₃ on its Ni atom, a form whose total moment is 2 μB smaller lies only 0.22 eV higher in r²SCAN+rVV10. The other methods didn't calculate it.", "For NiCl₂(PMe₃), a form whose total moment is 2 μB larger lies only 0.02 eV higher in r²SCAN+rVV10. The other methods didn't calculate it.", "In rev-vdW-DF2 a slab has next to no gap where r²SCAN+rVV10 gives it one, so those values are less sure.", "HSE06-D3(BJ)'s values are less sure, since the program warned of the surface with 1 PMe₃ on its Ni atom (dispersion reference change).", "RPBE's values are less sure, since the program warned of the starting surface (lower energy magnetic state)."], "states": {"about": "All of these are r²SCAN+rVV10's, unless a key names another method. An atom's number is its place in the cell, and a bonded neighbour is any atom within about 1.3 times the sum of the covalent radii. Atoms' moments are Hirshfeld's. A slab's gap and edges are those of the whole thin slab at its k-points, surface states and underside included, so they aren't the material's own. Where a molecule has no bound empty level, its LUMO is a state of its box. The dipole is the whole cell's, and is positive where its positive end is on top. Numbers differ from state to state. Positions are those of the reacting atom, its ligands and their bonded neighbours, or of the atoms around a vacancy, with the vacuum along +z.", "each": [{"state": "the starting surface", "formula": "Ni₂₅Cl₅₀", "other_starts_relaxed_by_dft_lie_higher_by_eV": [0.07], "bonded_neighbours_Å": {"Ni73": "Cl74 2.17, Cl75 2.17, Cl66 2.31, Cl57 2.39"}, "bonds_that_tie_it_to_the_surface_Å": {"Ni73": [2.17, 2.17, 2.31, 2.39]}, "bader_charges_e": {"Ni73": 1.08}, "moments_muB": {"cell": 50.0, "Ni73": 1.66, "sizes on the other Ni": "1.59 to 1.62"}, "gap_eV": {"r²SCAN+rVV10": 1.29, "HSE06-D3(BJ)": 3.14}, "band_edges_from_the_vacuum_eV": {"r²SCAN+rVV10": {"highest_filled": -6.88, "lowest_empty": -5.59}, "HSE06-D3(BJ)": {"highest_filled": -7.68, "lowest_empty": -4.53}}, "dipole_e_Å": -0.1, "positions_Å": "Cl57 4.58 16.04 13.82; Cl66 2.78 13.38 14.08; Ni73 3.72 14.78 15.66; Cl74 5.49 13.60 16.13; Cl75 1.97 15.98 16.12"}, {"state": "the surface with 1 PMe₃ on its Ni atom", "formula": "Ni₂₅PC₃H₉Cl₅₀", "other_starts_relaxed_by_dft_lie_higher_by_eV": [0.0, 0.0, 0.22, 0.22, 0.67], "bonded_neighbours_Å": {"Ni73": "Cl75 2.21, Cl74 2.21, Cl66 2.32, P76 2.22"}, "bonds_that_tie_it_to_the_surface_Å": {"Ni73": [2.21, 2.21, 2.32]}, "ligands'_bonds_to_metal_atoms_Å": ["PMe₃: P76–Ni73 2.22"], "rise_from_its_starting_place_Å": 0.42, "bader_charges_e": {"Ni73": 0.91, "P76": 1.85, "sum over the ligands": 0.37}, "moments_muB": {"cell": 50.0, "Ni73": 1.55, "sizes on the other Ni": "1.59 to 1.62"}, "gap_eV": {"r²SCAN+rVV10": 1.64, "HSE06-D3(BJ)": 3.46}, "band_edges_from_the_vacuum_eV": {"r²SCAN+rVV10": {"highest_filled": -5.73, "lowest_empty": -4.09}, "HSE06-D3(BJ)": {"highest_filled": -6.53, "lowest_empty": -3.07}}, "dipole_e_Å": 0.82, "positions_Å": "Cl66 2.72 13.29 13.89; Ni73 3.15 13.92 16.09; Cl74 5.33 13.57 16.12; Cl75 2.01 15.81 16.12; P76 2.02 12.24 17.01; C77 0.28 12.27 16.51; C78 2.01 12.17 18.82; C79 2.69 10.64 16.48; H80 -0.18 13.17 16.91; H81 -0.25 11.39 16.88; H82 0.22 12.31 15.43; H83 1.42 11.32 19.17; H84 3.03 12.07 19.19; H85 1.58 13.09 19.22; H86 3.71 10.54 16.86; H87 2.08 9.82 16.85; H88 2.73 10.61 15.39"}, {"state": "PMe₃", "formula": "PC₃H₉", "bader_charges_e": {"P1": 1.6}}, {"state": "the surface without its Ni atom and 2 Cl", "formula": "Ni₂₄Cl₄₈", "other_starts_relaxed_by_dft_lie_higher_by_eV": [0.0], "bonded_neighbours_Å": {"Cl57": "Ni16 2.41, Ni22 2.41, Ni23 2.41", "Cl65": "Ni22 2.30, Ni23 2.30", "Ni22": "Cl64 2.30, Cl65 2.30, Cl46 2.32, Cl55 2.41, Cl57 2.41", "Ni23": "Cl60 2.30, Cl65 2.30, Cl48 2.32, Cl72 2.41, Cl57 2.41", "Cl72": "Ni19 2.41, Ni23 2.41, Ni24 2.41", "Ni24": "Cl60 2.30, Cl61 2.30, Cl58 2.32, Cl72 2.41, Cl59 2.41", "Ni19": "Cl53 2.38, Cl50 2.39, Cl51 2.39, Cl58 2.39, Cl48 2.39, Cl72 2.41"}, "moments_muB": {"cell": 48.0, "sizes on the other Ni": "1.59 to 1.62"}, "gap_eV": {"r²SCAN+rVV10": 1.77, "HSE06-D3(BJ)": 3.66}, "dipole_e_Å": -0.01, "positions_Å": "Ni19 12.09 2.51 11.15; Ni22 6.80 3.92 13.48; Ni23 9.66 1.99 13.48; Ni24 12.52 0.06 13.48; Cl57 9.17 4.35 13.55; Cl65 7.41 1.73 13.86; Cl72 12.03 2.42 13.55"}, {"state": "NiCl₂(PMe₃)", "formula": "NiPC₃H₉Cl₂", "other_starts_relaxed_by_dft_lie_higher_by_eV": [0.02], "bonded_neighbours_Å": {"Ni1": "P4 2.05, Cl3 2.07, Cl2 2.08"}, "bader_charges_e": {"Ni1": 0.57, "Cl2": -0.58, "Cl3": -0.57, "P4": 2.06}, "homo_lumo_gap_eV": {"r²SCAN+rVV10": 1.51, "HSE06-D3(BJ)": 3.56}, "positions_Å": "Ni1 7.95 7.84 8.22; Cl2 7.84 8.88 6.42; Cl3 7.93 6.36 9.67; P4 8.43 9.49 9.34; C5 8.67 9.21 11.11; C6 9.96 10.29 8.79; C7 7.16 10.78 9.25; H8 8.91 10.16 11.60; H9 9.47 8.49 11.26; H10 7.76 8.80 11.54; H11 10.17 11.16 9.41; H12 9.85 10.58 7.75; H13 10.78 9.58 8.86; H14 7.03 11.08 8.21; H15 6.21 10.38 9.61; H16 7.45 11.64 9.86"}, {"state": "NiCl₂", "formula": "NiCl₂", "bonded_neighbours_Å": {"Ni1": "Cl3 2.04, Cl2 2.04"}, "bader_charges_e": {"Ni1": 0.99, "Cl3": -0.49}, "moments_muB": {"molecule": 2.0, "Ni1": 1.55, "Cl2": 0.22, "Cl3": 0.22}}]}, "notes_on_the_results": {"doubts": ["The single point of NiCl₂(PMe₃) has a force of 0.18 eV/Å, where the run that made its structure had 0.01."]}, "run_times": ["r²SCAN+rVV10 relaxation in our DFT code, with the learned potential PET-MAD choosing the steps, 11 runs (72 to 88 atoms): 136 to 673 s each on 16 vCPUs (AMD EPYC, Intel Xeon, Intel Xeon 6975P-C).", "r²SCAN+rVV10 single point in our DFT code, with a search for lower electronic states, 11 runs (72 to 88 atoms): 109 to 458 s each on 16 vCPUs (AMD EPYC, AMD EPYC 9755, Intel Xeon).", "search for low forms with the learned potential PET-MAD and D3(BJ), 6 runs (72 to 88 atoms): 688 to 1,167 s each on 16 vCPUs (AMD EPYC, Intel Xeon).", "search for low forms with the learned potential PET-MAD and D3(BJ) (75 atoms): 799 s on 32 vCPUs (AMD EPYC).", "rev-vdW-DF2 single point in our DFT code, with a search for lower electronic states, 3 runs (72 to 88 atoms): 93 to 314 s each on 16 vCPUs (AMD EPYC, AMD EPYC 9755).", "RPBE single point in our DFT code, with a search for lower electronic states, 3 runs (72 to 88 atoms): 63 to 156 s each on 16 vCPUs (AMD EPYC, AMD EPYC 9755, Intel Xeon).", "HSE06-D3(BJ) single point in our DFT code, with a search for lower electronic states (75 atoms): 23 s on one H100.", "ωB97M-V single point in our DFT code, with a search for lower electronic states (75 atoms): 65 s on one H100.", "anneals by molecular dynamics, and relaxations with a learned potential, and not DFT, 3 runs (72 to 88 atoms): 84 to 115 s each on one shared H100.", "HSE06-D3(BJ) single point in our DFT code, with a search for lower electronic states, 2 runs (72 to 88 atoms): 20 to 29 s each on one H200.", "ωB97M-V single point in our DFT code, with a search for lower electronic states, 2 runs (72 to 88 atoms): 67 to 84 s each on one H200.", "search for a molecule's low forms with the learned potential OrbMol-v2, 3 runs (3 to 16 atoms): 17 to 85 s each on 8 vCPUs (AMD EPYC).", "r²SCAN+rVV10 relaxation of a molecule in our DFT code, with the learned potential OrbMol-v2 choosing the steps, 4 runs (3 to 16 atoms): 23 to 159 s each on 16 vCPUs (AMD EPYC).", "r²SCAN+rVV10 single point of a molecule in our DFT code, with a search for lower electronic states, 2 runs (3 to 13 atoms): 38 to 88 s each on 8 vCPUs (AMD EPYC).", "rev-vdW-DF2 single point of a molecule in our DFT code, with a search for lower electronic states, 3 runs (3 to 16 atoms): 22 to 60 s each on 8 vCPUs (AMD EPYC).", "RPBE single point of a molecule in our DFT code, with a search for lower electronic states, 3 runs (3 to 16 atoms): 13 to 50 s each on 8 vCPUs (AMD EPYC).", "HSE06-D3(BJ) single point of a molecule in our DFT code, with a search for lower electronic states (13 atoms): 32 s on 8 vCPUs (AMD EPYC).", "ωB97M-V single point of a molecule in our DFT code, with a search for lower electronic states (13 atoms): 83 s on 8 vCPUs (AMD EPYC).", "r²SCAN+rVV10 single point of a molecule in our DFT code, with a search for lower electronic states, 2 runs (16 atoms): 94 to 137 s each on 16 vCPUs (AMD EPYC).", "a run of our DFT code that needed more memory (16 atoms): 128 s on 8 vCPUs (AMD EPYC).", "HSE06-D3(BJ) single point of a molecule in our DFT code, with a search for lower electronic states (16 atoms): 22 s on one H100.", "ωB97M-V single point of a molecule in our DFT code, with a search for lower electronic states (16 atoms): 74 s on one H100.", "HSE06-D3(BJ) single point of a molecule in our DFT code, with a search for lower electronic states (3 atoms): 13 s on one H200.", "ωB97M-V single point of a molecule in our DFT code, with a search for lower electronic states (3 atoms): 22 s on one H200.", "r²SCAN+rVV10 single point of the bulk crystal in our DFT code, with a search for lower electronic states (3 atoms): 4 s on 16 vCPUs (AMD EPYC).", "rev-vdW-DF2 single point of the bulk crystal in our DFT code, with a search for lower electronic states (3 atoms): 5 s on 16 vCPUs (AMD EPYC).", "RPBE single point of the bulk crystal in our DFT code, with a search for lower electronic states (3 atoms): 4 s on 16 vCPUs (AMD EPYC).", "HSE06-D3(BJ) single point of the bulk crystal in our DFT code, with a search for lower electronic states (3 atoms): 46 s on 16 vCPUs (AMD EPYC).", "ωB97M-V single point of the bulk crystal in our DFT code, with a search for lower electronic states (3 atoms): 14 s on one H200."]}